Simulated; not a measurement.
{"formula": "Si2ON2", "space_group": "Cmc2_1", "property": "point defect", "of": {"defect": "Nb on Si's site"}, "method": {"name": "DD-RSH-CAM supercell at one k-point, with the atoms relaxed from where r²SCAN left them after a search in PBEsol, and corrected for its size, with r²SCAN's changes of energy in a larger supercell of 160 atoms", "program": "VASP 6.6.1, with our DFT code for the band gap and the permittivities, and pydefect 0.10.1 for the correction", "known_error": "Seventeen donors' levels were 0.19 eV from measured ones on average, but the six deeper than 0.1 eV were 0.4 off and the worst 1.7; those tests had no larger supercell and no relaxation in the hybrid. This method failed a later check on impurities of many sorts, though it would have passed without the cases in Ge. It missed 6 of 24 measured levels, and we allowed at most a fifth. With each missed one put at a band edge, it was off by 19% of the gap on average, and a guess of mid-gap by 28%. That leaves out 82 more, which it hadn't settled or hadn't been run for. Of the 17 in hosts other than Ge it missed 3, and was off by 14%, against that guess's 25%."}, "notes": ["Charges from +1 to −3 were calculated, in a supercell of 80 atoms whose images lie 10.5 Å apart. There, at one mean-value k-point, away from Γ, VASP relaxed 31 defect structures with PBEsol, and then, with r²SCAN, the best at each charge that the defect held. A relaxation stops, often at its first step in the second functional, once it is predicted to gain under 4 meV more in the first or 8 meV in the second, and that gain is counted. One that runs out of steps may have up to 50 meV left. The size correction (after Kumagai and Oba) uses a static permittivity of 5.3 to 6.4 by axis.", "Where Nb has a partly filled d or f shell, its levels are less sure, since its starting structures and spins come from semilocal functionals, and a hybrid too can misplace such a shell.", "Each charge's spin was chosen at a k-point that splits degenerate levels, and in PBEsol unless another came close there, so a higher one may be the true one. Only the nearest neighbours are listed, so longer bonds may be left out.", "The remaining notes are on the crystal's structure and ground state.", "The gap in r²SCAN is typically 20 to 30% too narrow, by our tests."], "caution": "Some of these results are doubtful; see the notes after them.", "structure": {"cell": {"a": 8.885, "b": 5.501, "c": 4.856}, "sites": [["Si", "8b", 0.1768, 0.1506, 0], ["O", "4a", 0, 0.2108, 0.0513], ["N", "8b", 0.2183, 0.1241, 0.6552]], "relaxed_in": "r²SCAN", "starting_structure": "a measured one from the Crystallography Open Database"}, "values": {"host_band_gap_eV": 8.13, "stable_charges": [1, 0, -1, -2, -3], "transition_levels": [{"charges": "+1/0", "above_valence_band_eV": 3.85, "below_conduction_band_eV": 4.29}, {"charges": "0/-1", "above_valence_band_eV": 5.48, "below_conduction_band_eV": 2.65}, {"charges": "-1/-2", "above_valence_band_eV": 7.28, "below_conduction_band_eV": 0.85}, {"charges": "-2/-3", "above_valence_band_eV": 7.69, "below_conduction_band_eV": 0.44}], "capture_of_a_carrier": {"charge_before": 1, "captures": "electron", "zero_phonon_line_eV": 4.29, "relaxation_energy_eV": 0.96, "mean_phonon_energy_meV": 115, "huang_rhys_factor": 8.3, "classical_barrier_to_nonradiative_capture_eV": 2.87, "emission_peak_if_radiative_eV": 3.32, "emission_width_at_300_K_eV": 0.79}}, "ground_state": {"method": "r²SCAN", "program": "our DFT code", "energy_above_hull_meV_per_atom": 0, "magnetic_order": "none"}, "notes_on_the_results": {"notes": ["VASP then relaxed the perfect cell and five of the defect's structures in DD-RSH-CAM, on the same lattice. The perfect cell's atoms moved by up to 0.10 Å, which gained 0.27 eV, and the defect's structures were given the same moves beforehand. The valence-band top is the perfect cell's highest level, moved by r²SCAN's step from its k-point to the true top. The gap of 8.13 eV is DD-RSH-CAM's by our DFT code on r²SCAN's structure, less the 0.11 eV by which relaxing narrowed it at the cell's k-point. DD-RSH-CAM's share of exact exchange falls from 100% at short range to 31% at long range, which is the inverse of the crystal's electronic permittivity, and is half way between at 0.3 Å.", "With r²SCAN, VASP also relaxed the states that are stable or nearly so in a larger supercell, of 160 atoms whose images lie 13.2 Å apart, and corrected them likewise. That changed their energies by −0.06 eV at +1, −0.08 eV at 0, −0.09 eV at −1, −0.09 eV at −2 and −0.32 eV at −3. DD-RSH-CAM wasn't run in that cell, and its energies at those charges are given the same changes. A still larger cell might move a level by up to as much again, either way.", "As the Fermi level rises through the gap, the defect's charge goes from +1 to 0, then −1, then −2, then −3. (+1/0) lies 3.85 eV above the valence-band top and 4.29 eV below the conduction-band bottom. (0/−1) lies 5.48 eV above the valence-band top and 2.65 eV below the conduction-band bottom. (−1/−2) lies 7.28 eV above the valence-band top and 0.85 eV below the conduction-band bottom. (−2/−3) lies 7.69 eV above the valence-band top and 0.44 eV below the conduction-band bottom.", "Counting from the valence-band top, the study from r²SCAN's energies, in HSE06's gap of 6.6 eV, has (+1/0) at 3.18 eV; (0/−1) at 4.70 eV; (−1/−2) at 5.55 eV; (−2/−3) at 6.35 eV. That puts (+1/0) 3.42 eV, (0/−1) 1.91 eV, (−1/−2) 1.06 eV and (−2/−3) 0.26 eV below HSE06's conduction-band bottom.", "At a charge of +1, it has 1 O at 1.84 Å and 3 N at 1.90 Å, where Si had 1 O at 1.61 Å and 3 N at 1.72 Å. At a charge of 0, with one unpaired electron and 92% of the atoms' spin on one Nb, it has 1 O at 1.88 Å and 3 N at 1.98 Å, where Si had 1 O at 1.61 Å and 3 N at 1.72 Å. At a charge of −1, with two unpaired electrons and 95% of the atoms' spin on one Nb, it has 1 O at 1.93 Å and 3 N at 2.04 to 2.09 Å, where Si had 1 O at 1.61 Å and 3 N at 1.72 Å, and lies 0.3 Å off the site, and one O atom has moved 0.7 Å away from the defect's site. At a charge of −2, with one unpaired electron and 87% of the atoms' spin on one Nb, it has 1 O at 1.87 Å and 3 N at 2.04 to 2.28 Å, where Si had 1 O at 1.61 Å and 3 N at 1.72 Å, and lies 0.7 Å off the site, and one O atom has moved 1.5 Å away from the defect's site. At a charge of −3, it has 1 O at 1.80 Å and 2 N at 2.24 Å, where Si had 1 O at 1.61 Å and 3 N at 1.72 Å (of which 1 N is now 2.27 Å away), and lies 0.8 Å off the site, and one O atom has moved 2.0 Å off its site.", "The defect's own relaxation in DD-RSH-CAM gained 0.04 eV at +1, 0.05 eV at 0, 0.05 eV at −1, 0.05 eV at −2 and 0.23 eV at −3.", "At a charge of +1 the defect can capture an electron from the conduction-band bottom, which frees 4.29 eV. The atoms then move, by 1.9 amu^½ Å in mass-weighted distance, and give 0.96 eV to phonons, so the emission peaks at 3.32 eV. Of that relaxation, 0.30 eV is the correction for the cell's size, mostly for the ions' polarisation beyond it. The motion and its forces are only those within the cell. By the forces that set off that motion, the phonons' mean energy is 115 meV, and so the Huang–Rhys factor is 8.3. That makes the band 0.79 eV wide at half its height in the cold, and 0.79 eV at 300 K. The two states' parabolas cross 2.9 eV up, which is the classical barrier to capture without light. Any error in DD-RSH-CAM's gap passes into these energies. Stiff modes rule the phonons' mean energy, so the Huang–Rhys factor is a lower bound. This isn't the light of a transition within Nb's own d or f shells, which wasn't calculated. This hybrid's light wasn't checked against measurement.", "In the study in r²SCAN, the last electron at a charge of −3 is bound hardly more deeply, if at all, than one that traps itself in the perfect crystal, which gains perhaps 0.17 eV with its self-interaction avoided. So it may belong or pass to the host, and that charge may not be stable. In our tests on nine oxides of Zn, Cd or main-group metals, DD-RSH-CAM's gap was always wider than the measured one, by 0.7 eV on average. So this gap may be too wide, and levels may lie nearer one edge or both than is given.", "The functionals r²SCAN, HSE06 and DD-RSH-CAM agree that this defect can turn positive (a donor level) or negative (an acceptor level), and that it is stable at a charge of +1, 0, −1, −2 and −3. A level counts here however deep it is, and needn't dope the crystal. Of the levels that can be compared, (−1/−2) differs most: r²SCAN, HSE06 and DD-RSH-CAM put it 84%, 87% and 90% of the way up their gaps, and differ by 6% of the gap. These results aren't independent: each hybrid starts from r²SCAN's structures and spins and tries no other charge, and r²SCAN takes HSE06's band edges.", "Across a series of dopants on Si's site in this crystal, r²SCAN, HSE06 and DD-RSH-CAM mostly agree on the trend of the levels that all three give as values. Among 9 dopants, 36 pairs of those levels have the same charges and lie at least 5% of the gap apart in some functional, and all three put 34 of these pairs in the same order. That leaves out any level that one of them doesn't settle, on which they may agree less. On whether a dopant can turn positive, negative, both or neither anywhere in the gap, they agree for 6 of the 7 whose stable charges all three give."]}, "run_times": {"this_property": ["Our DFT code, r²SCAN DFPT permittivity and Born charges with their ground state (10 atoms, 72 k-points, further k-points of its own for the field's response): 9 s on 4 vCPUs (AMD EPYC).", "Our DFT code, RPA@r²SCAN dielectric matrix at one q-point with its ground state (10 atoms, 6 k-points, 1,065 empty bands, 150 eV screening cutoff): 17 s on 16 vCPUs (AMD EPYC).", "Our DFT code, DD-RSH-CAM single point (10 atoms, 60 k-points): 16 s on 16 vCPUs (AMD EPYC).", "Our DFT code, DD-RSH-CAM's screened stand-in single point with band energies (10 atoms, 60 k-points, bands at 2 k-points): 23 s on 16 vCPUs (AMD EPYC).", "Our DFT code, r²SCAN single point (10 atoms, 72 k-points): 4 s on 4 vCPUs (AMD EPYC).", "Our DFT code, HSE06 single point with band energies (10 atoms, 60 k-points, bands at 2 k-points): 28 s on 16 vCPUs (AMD EPYC).", "Our DFT code, r²SCAN single point with band energies (10 atoms, 180 k-points, bands at 4 k-points): 5 s on 4 vCPUs (AMD EPYC).", "Our DFT code, r²SCAN DFPT Γ-point phonons, permittivity and Born charges with their ground state (10 atoms, 72 k-points, further k-points of its own for the field's response): 14 s on 16 vCPUs (AMD EPYC).", "pydefect, finite-size charge corrections, 40 runs: 1 to 3 s each on 4 vCPUs (AMD EPYC), summing to 88 s.", "Its runs, timed or not, include those on the perfect crystal, and the semilocal search for the defect's structures."]}}